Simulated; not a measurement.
{"film": "amorphous In–Ga–Zn oxide (In:Ga:Zn = 2:1:2)", "defect": "an oxygen vacancy", "method": "Plane-wave PAW DFT in VASP 6.6.1, with the potentials In_d, Ga_d_GW, Zn, O and H, at 450 eV, in a periodic amorphous cell of about 72 metal atoms, made self-consistent at the one k-point (¼, ¼, ¼). Each run begins with a rough one in PBEsol, which in a charged cell gives a BRMIX warning, as it starts from neutral atoms. Every run is a single point at a structure that r²SCAN relaxed in our DFT code, in a cell that a learned potential had quenched. A defect's structure is a minimum from a search about one site. It needn't be the lowest there, nor its charge the stable one. The cell has one defect for about 100 O, and a uniform background cancels any charge. Its O are matched to the perfect film's by the least movement, which also names any vacant site, and a distance from the defect is from the nearest of that site and its H. The O K edge is the absorption of X-rays by one O's 1s electron, in the dipole approximation, as the mean of three polarisations. The cell is made self-consistent, without spin, with a whole 1s electron or half of one taken from that O and from the cell, in the meta-GGA r²SCAN or LAK. With that density held, the empty levels are found at four special k-points. A line's energy is its level, plus the cost in total energy of the whole hole in the same functional, plus one constant for each method, which puts crystalline ZnO's highest peak at 537.6 eV, the median of seven published spectra, which span 1.1 eV. Lines are Gaussians, 1 eV wide at half height, and there are no vibrations or excitations of a second electron. Everything is for 528 to 548 eV. The edge is where the cross-section first reaches 0.25 Mb, the mean energy is weighted by it, and a peak is a maximum that stands out by 3% of the highest. An initial-state shift is the depth of r²SCAN's 1s level with no hole, less the mean in the perfect cell. For that, the levels of the half of the atoms that lie furthest from the defect are aligned with the perfect cell's. The O is the hydroxyl's, or at a vacancy the one within 4 Å whose level the vacancy changes most, up or down. It's compared with the O at the same site of the perfect film. A film's spectrum would be the mean over all its O. The initial-state shifts aren't corrected for the charged defect's periodic images or background. In, Ga and Zn count as bonded to O within 2.65, 2.35 and 2.5 Å, and to H within 2.45, 2.2 and 2.25, and H to O within 1.3.", "film's_making": "The film is modelled by 7 cubic, periodic and stoichiometric cells of 161 atoms, with no surface and no hydrogen of their own. A learned potential cooled each from a melt, at 10 K/ps from 1,900 to 700 K, at no pressure. 1 more of this film's cells was dropped for beginning to crystallise. r²SCAN relaxed the cells to zero pressure, though a cube keeps a shear stress of about 1 GPa, and aged them: it put a vacancy (neutral, and +2) or a proton at each O, or a hydride beside each metal atom, relaxed, undid that and relaxed again, and kept any form that was over 0.04 eV lower with no O–O or metal–metal bond. A wider search can still find lower ones. A sputtered or ALD film isn't made so, and its structure may differ.", "known_errors": "At three sites in r²SCAN with a whole hole, a 3×3×3 mesh in place of the four k-points changed the cross-section by 1% on average, and moved the edge and peaks by at most 0.1 eV, though a faint peak can come or go. No larger cell was tried, and no second code has repeated a spectrum.", "lab_check": "Six measured peaks of crystalline β-Ga₂O₃, In₂O₃ and Mg(OH)₂ were compared with our nearest ones. On the scale that we had fixed beforehand, from the highest peaks of ZnO and MgO, r²SCAN's with a whole hole were 1.0 eV off on average, or 30% of the peaks' spacing, which misses our bar of 15%. That matched different peaks of MgO, so after seeing the spectra we set the scale here on ZnO alone. On it the miss is 0.5 eV (15%) with a whole hole in either functional, which is no fresh test. Half a hole does as well on the oxides, but gives no separate first peak in the hydroxide. The heights weren't checked, and we found no measured spectrum of a film like these or of a defect.", "series": "O K edges: oxygen vacancies in amorphous In–Ga–Zn oxide (In:Ga:Zn = 2:1:2)", "cell": {"name": "cell 6, site 117", "atoms_with_no_defect": "In28 Ga14 Zn28 O91", "side_Å": 12.82, "film's_density_g/cm³": 6.03}, "charge": "+2", "metals_about_the_vacant_site_in_the_perfect_film": "In2Zn", "atoms_within_4_Å_of_the_defect_or_described_below,_by_their_numbers_in_this_cell,_xyz_in_Å": "the vacant site: 0.00 0.00 0.00; In 7: 0.49 -0.98 -1.87; In 16: -0.99 1.72 1.16; O 146: -0.30 -1.66 1.87; Zn 66: 2.12 0.76 1.12; O 81: 1.23 0.98 -2.27; O 111: 0.78 1.59 2.21; Zn 52: -1.41 -2.48 0.43; O 97: -2.26 0.27 1.84; O 148: -0.85 2.76 -0.53; O 124: -0.39 -2.80 -1.21; O 113: 2.50 -1.12 1.40; O 103: -1.53 -0.88 -2.64; O 76: 2.33 -1.79 -1.24; O 75: 2.97 1.86 -0.18; Ga 36: 1.34 -2.45 2.16; Ga 41: -1.56 -1.01 3.03; In 18: 0.28 2.87 -2.21; O 144: -3.26 -1.75 -0.06; Ga 30: -3.81 -0.26 0.94", "O": "atom 111", "is": "the most changed O within 4 Å", "neighbours_(and_how_many_O_each_metal_has)": "Ga at 1.88 Å (4 O), Zn at 1.92 Å (3 O), In at 2.06 Å (4 O)", "from_the_defect_Å": 2.83, "in_the_perfect_film": "Ga at 1.81 Å (4 O), Zn at 2.00 Å (4 O), In at 2.11 Å (5 O)", "moved_from_there_Å": 0.06, "initial-state_shift_in_r²SCAN_eV": 0.73, "of_which_the_change_from_the_perfect_film_eV": 1.12, "absorption_in_the_perfect_film": {"cross-section_in_Mb_at_every_0.5_eV_from_528_eV": {"r²SCAN, whole hole": "0.00 0.00 0.00 0.00 0.00 0.02 0.04 0.09 0.20 0.34 0.51 0.75 0.94 1.07 1.04 0.97 1.10 1.17 1.03 0.83 0.71 0.63 0.57 0.51 0.40 0.32 0.28 0.27 0.28 0.27 0.26 0.26 0.30 0.35 0.37 0.33 0.32 0.36 0.39 0.38 0.38", "r²SCAN, half a hole": "0.00 0.00 0.00 0.00 0.01 0.03 0.07 0.13 0.20 0.29 0.42 0.58 0.76 0.92 0.89 0.91 1.13 1.41 1.51 1.29 1.00 0.87 0.86 0.73 0.56 0.44 0.40 0.40 0.37 0.32 0.31 0.33 0.39 0.41 0.38 0.36 0.39 0.42 0.40 0.39 0.41", "LAK, whole hole": "0.00 0.00 0.00 0.00 0.00 0.02 0.05 0.11 0.22 0.38 0.56 0.79 0.96 1.05 1.02 0.99 1.09 1.11 0.97 0.79 0.69 0.59 0.51 0.45 0.36 0.31 0.27 0.26 0.27 0.26 0.25 0.26 0.29 0.34 0.36 0.33 0.32 0.35 0.39 0.37 0.38"}, "peaks_in_eV_(and_Mb)": {"r²SCAN, whole hole": "534.7 (1.09), 536.4 (1.18), 544.9 (0.37)", "r²SCAN, half a hole": "534.6 (0.92), 536.9 (1.52), 544.5 (0.41)", "LAK, whole hole": "534.6 (1.06), 536.3 (1.13), 544.9 (0.36)"}, "edge_eV": {"r²SCAN, whole hole": 532.2, "r²SCAN, half a hole": 532.3, "LAK, whole hole": 532.09}, "mean_energy_eV": {"r²SCAN, whole hole": 538.32, "r²SCAN, half a hole": 538.64, "LAK, whole hole": 538.23}}, "absorption_with_the_defect": {"cross-section_in_Mb_at_every_0.5_eV_from_528_eV": {"r²SCAN, whole hole": "0.00 0.00 0.00 0.00 0.00 0.04 0.16 0.22 0.23 0.35 0.56 0.80 0.93 0.92 0.94 1.01 0.99 0.94 0.91 0.83 0.72 0.64 0.58 0.50 0.43 0.40 0.36 0.33 0.30 0.29 0.29 0.28 0.27 0.29 0.33 0.38 0.38 0.34 0.32 0.34 0.37", "r²SCAN, half a hole": "0.00 0.00 0.00 0.00 0.01 0.06 0.17 0.24 0.28 0.35 0.51 0.67 0.75 0.81 0.93 1.03 1.06 1.15 1.20 1.17 1.07 0.94 0.78 0.66 0.59 0.53 0.47 0.42 0.40 0.39 0.35 0.32 0.32 0.36 0.41 0.43 0.39 0.36 0.36 0.38 0.39", "LAK, whole hole": "0.00 0.00 0.00 0.00 0.01 0.07 0.19 0.19 0.22 0.38 0.61 0.85 0.95 0.93 0.95 1.00 0.97 0.90 0.85 0.79 0.69 0.62 0.55 0.46 0.39 0.36 0.33 0.31 0.28 0.27 0.28 0.28 0.28 0.29 0.33 0.38 0.37 0.33 0.31 0.33 0.37"}, "peaks_in_eV_(and_Mb)": {"r²SCAN, whole hole": "535.6 (1.02), 545.8 (0.39)", "r²SCAN, half a hole": "537.0 (1.20), 545.4 (0.43)", "LAK, whole hole": "535.6 (1.00), 545.7 (0.38)"}, "edge_eV": {"r²SCAN, whole hole": 532.14, "r²SCAN, half a hole": 531.6, "LAK, whole hole": 532.11}, "mean_energy_eV": {"r²SCAN, whole hole": 538.25, "r²SCAN, half a hole": 538.52, "LAK, whole hole": 538.14}}, "change_from_the_perfect_film_eV": {"edge": {"r²SCAN, whole hole": -0.05, "r²SCAN, half a hole": -0.7, "LAK, whole hole": 0.02}, "mean energy": {"r²SCAN, whole hole": -0.07, "r²SCAN, half a hole": -0.12, "LAK, whole hole": -0.08}}, "run_times": ["r²SCAN ground state, with core levels and field gradients, in VASP, 2 runs (160 to 161 atoms): 481 to 558 s each on 16 vCPUs (AMD EPYC, Intel Xeon).", "r²SCAN single point with a core hole, and its absorption at that density, in VASP, 2 runs (160 to 161 atoms): 1,392 to 1,513 s each on 16 vCPUs (AMD EPYC, Intel Xeon).", "r²SCAN single point with half a core hole, and its absorption at that density, in VASP, 2 runs (160 to 161 atoms): 1,859 to 2,058 s each on 16 vCPUs (AMD EPYC, Intel Xeon).", "LAK single point with a core hole, and its absorption at that density, in VASP, 2 runs (160 to 161 atoms): 1,983 to 2,793 s each on 16 vCPUs (AMD EPYC, Intel Xeon).", "LAK ground state, with core levels and field gradients, in VASP, 2 runs (160 to 161 atoms): 779 to 859 s each on 16 vCPUs (AMD EPYC, Intel Xeon)."]}